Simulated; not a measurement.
{"formula": "CsRb2FeCl5", "space_group": "I4/mcm", "property": "magnetic ground state among collinear orders", "method": {"name": "r²SCAN+U+rVV10 (U = 2.5 eV on Fe)", "program": "dft", "known_error": "On oxides and halides with a U in our tests, it told rightly whether a magnet has a net moment or is an antiferromagnet in 158 of 184, missed measured ordered moments by 0.3 μB on average, and gave an order to 10 of 11 that really have none. Its competing phases and elements may have used any of our builds. Put on one zero, their energies agreed within 0.13 meV per atom in nine of ten, but about one magnetic run in fifty ended in another state."}, "notes": ["The moments are spins alone, and a site's is that within a sphere whose radius is about 0.4 of its atom's shortest bond.", "A label such as Cl2 counts that element's sites, in the structure's order.", "In our tests on five chlorides and bromides, the gap in r²SCAN with a U was up to 1.5 eV too narrow."], "caution": "Some of these results are doubtful; see the notes after them.", "structure": {"cell": {"a": 8.741, "c": 14.468}, "sites": [["Cs", "4a", 0, 0, 0.25], ["Rb", "8h", 0.1611, 0.6611, 0], ["Fe", "4b", 0, 0.5, 0.25], ["Cl", "4c", 0, 0, 0], ["Cl", "16l", 0.1445, 0.6445, 0.3512]], "relaxed_in": "r²SCAN+U+rVV10 (U = 2.5 eV on Fe)", "starting_structure": "a calculated one from the Alexandria database"}, "values": {"magnetic_order": "antiferromagnetic", "kind_of_order_is_decided_in_this_method": false, "net_moment_μB_per_formula_unit": 0.0, "site_moments_μB": {"Fe": [3.48, -3.48], "Cl2": [0.04, -0.04]}, "list_of_orders": [{"order": "the ground state's order (spins opposed in all of the Fe–Fe pairs at 6.18 Å and all at 7.23 Å)", "energy_meV_per_magnetic_atom": -0.3}, {"order": "spins opposed in half of the Fe–Fe pairs at 6.18 Å and all at 7.23 Å", "energy_meV_per_magnetic_atom": -0.2}, {"order": "spins opposed in none of the Fe–Fe pairs at 6.18 Å and all at 7.23 Å", "energy_meV_per_magnetic_atom": -0.2}, {"order": "spins opposed in half of the Fe–Fe pairs at 6.18 Å and half at 7.23 Å", "energy_meV_per_magnetic_atom": -0.1}, {"order": "parallel spins", "energy_meV_per_magnetic_atom": 0}]}, "ground_state": {"method": "r²SCAN+U+rVV10", "program": "dft", "energy_above_hull_meV_per_atom": 6}, "notes_on_the_results": {"notes": ["By their coarse meshes of k-points, the list's energies can be several meV off.", "The lowest orders that were compared lie within 1 meV per magnetic atom of each other, so in this method the crystal would order only below about 10 K, if at all, unless other pairs of spins couple more strongly.", "The magnetic order is undecided, since the lowest states are too close to rank with confidence. One of them has a net moment of 4.0 μB per formula unit, and the values are for another. Spins are opposed in all of the Fe–Fe pairs at 6.18 Å and in all at 7.23 Å. The spins form alternating (101) layers, 3.7 Å apart. With its spins parallel, the net moment is 4.00 μB per formula unit, which counts the spin outside the spheres too.", "This is the lowest state found from eight collinear starts. The list's distances and energies, per Fe, are from rougher runs with fewer k-points, on the structure relaxed from parallel spins. With the full k-points, and relaxed only where that promised a gain, this state lies 0.3 meV per Fe below parallel spins. Relaxing this order promised next to no gain, so its structure is the one to which the parallel start relaxed. The gap depends on the order: in r²SCAN+U+rVV10 and on the same k-points, another state, with a net moment of 4.0 μB per formula unit, has a gap that is 0.08 eV narrower. The list leaves out further states, from −0.1 up.", "The electrons with a U may settle in several states, and this is the lowest that a search found in this cell. A run that starts from free atoms' orbitals, with high parallel spins, ends instead in another insulating state. That lies 10 meV per atom above the lowest state that a search of the orbitals finds, with both on a starting guess that a learned potential had relaxed and DFT hadn't."]}}